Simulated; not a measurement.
{"formula": "Ti4InSnC2", "space_group": "P-6m2", "property": "relaxed structure and formation energy", "method": {"name": "r²SCAN", "program": "dft", "known_error": "On alloys and other crystals with few anions or none in our tests, it missed measured formation enthalpies by 0.05 eV per atom and volumes by 1.5% on average. Its competing phases and elements may have used any of our builds. Put on one zero, their energies agreed within 0.13 meV per atom in nine of ten, but about one magnetic run in fifty ended in another state."}, "notes": ["A learned potential took the relaxation's first steps, and DFT finished it. No distortion of lower symmetry was looked for, except any that an order of spins or orbitals brings, so the crystal may be unstable against one.", "The values with spin–orbit coupling rest on a further run, with no atom moved. All the others leave it out.", "The hull is built from a list of measured and predicted phases of these elements, in the same method. Most of those were relaxed by a learned potential and then loosely by DFT, which in a few left the potential's cell as it was.", "In our tests the cohesive energies of 22 transition metals missed by 0.4 eV per atom on average, and a compound carries its elements' errors in proportion.", "The states at the Fermi level are averaged over about 0.1 eV.", "A label such as Ti1 counts that element's sites, in the structure's order.", "Our list of phases has no other structure of this formula, so none was compared.", "r²SCAN puts grey tin, the reference for Sn, about 0.1 eV per atom too far below white tin, the metal (against the real difference in Mehl et al., arXiv:2010.07168). So a metal's formation energy can be about 0.1 eV too high for each Sn atom, as our fit to measured intermetallics also finds, with a wide scatter. That changes its energy above the hull only where elemental Sn is a competing phase."], "structure": {"cell": {"a": 3.149, "c": 13.923}, "sites": [["Ti", "2g", 0, 0, 0.3325], ["Ti", "2h", "1/3", "2/3", 0.173], ["In", "1a", 0, 0, 0], ["Sn", "1d", "1/3", "2/3", 0.5], ["C", "2i", "2/3", "1/3", 0.252]], "relaxed_in": "r²SCAN", "before_relaxation": {"source": "a calculated one from the Open Quantum Materials Database", "space_group": "P-6m2", "cell": {"a": 3.16, "c": 13.975}, "sites": [["Ti", "2g", 0, 0, 0.3321], ["Ti", "2h", "1/3", "2/3", 0.1733], ["In", "1a", 0, 0, 0], ["Sn", "1d", "1/3", "2/3", 0.5], ["C", "2i", "2/3", "1/3", 0.252]]}}, "values": {"formation_energy_eV_per_atom": -0.799, "energy_above_hull_meV_per_atom": 0, "cohesive_energy_eV_per_atom": 5.75, "band_gap_eV": 0.0, "states_at_fermi_level_per_eV_per_atom": 0.38, "unenhanced_sommerfeld_coefficient_mJ_per_K2_per_mol_of_atoms": 0.9, "density_g_per_cm3": 6.24, "volume_Å3_per_atom": 14.94, "magnetic_order": "none", "formation_energy_with_spin_orbit_eV_per_atom": -0.8, "band_gap_with_spin_orbit_eV": 0.0, "states_at_fermi_level_with_spin_orbit_per_eV_per_atom": 0.38, "dimensions_of_bonding": 3, "is_polar": false, "nearest_neighbours_Å": {"Ti–C": 2.12, "Ti–Sn": 2.96, "Ti–In": 3.02}, "neighbours": {"Ti1": "3 C at 2.14 Å, 9 Ti (3 at 2.87 and 6 at 3.15 Å) and 3 Sn at 2.96 Å", "Ti2": "3 C at 2.12 Å, 9 Ti (3 at 2.87 and 6 at 3.15 Å) and 3 In at 3.02 Å", "In": "6 Ti at 3.02 Å and 6 In at 3.15 Å [anticuboctahedron]", "Sn": "6 Ti at 2.96 Å and 6 Sn at 3.15 Å [anticuboctahedron]", "C": "6 Ti (3 at 2.12 and 3 at 2.14 Å) [CTi₆ octahedron, angles 85 to 96°]"}, "lowest_mixture_of_other_formulas": [{"formula": "Ti2InC", "space_group": "P6_3/mmc", "share_of_atoms": 0.5, "formation_energy_eV_per_atom": -0.794, "structure_is_from": "the Materials Project"}, {"formula": "Ti2SnC", "space_group": "P6_3/mmc", "share_of_atoms": 0.5, "formation_energy_eV_per_atom": -0.8, "structure_is_from": "the Materials Project"}], "energy_above_that_mixture_meV_per_atom": -1}, "notes_on_the_results": {"notes": ["Through its 3 C, each Ti shares edges with 3 Ti, and corners with 9 Ti (Ti–C–Ti 95 to 180°). That count leaves out In and Sn.", "The formation energy is relative to ω-Ti (lower in r²SCAN than its usual form), tetragonal In, grey Sn and graphite.", "No lower state came from starting with parallel spins."]}, "run_times": {"relaxation_and_ground_state": ["The learned potential PET-MAD, first guess at the structure, which DFT may not use (8 atoms): 9 s on 4 vCPUs (AMD EPYC).", "r²SCAN single point, 5 runs (8 atoms): from 11 s (363 k-points, light settings) to 29 s (1,024 k-points) on 4 vCPUs (Intel Xeon), summing to 91 s.", "r²SCAN relaxation (8 atoms, 432 k-points, 5 steps): 28 s on 4 vCPUs (Intel Xeon).", "r²SCAN single point with band energies (8 atoms, 441 k-points, bands at 164 k-points): 36 s on 4 vCPUs (Intel Xeon).", "r²SCAN single point with density of states (8 atoms, 243 k-points, 1,944-point k-mesh for the density of states): 27 s on 4 vCPUs (Intel Xeon).", "r²SCAN+SOC single point with density of states (8 atoms, 243 k-points, 1,944-point k-mesh for the density of states): 19 s on 16 vCPUs (Intel Xeon).", "Together these used 18 vCPU-minutes."]}}